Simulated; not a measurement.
{"material": "amorphous SiO₂/largely crystalline HfO₂ with an oxide layer of 75% Ta and 25% Ce", "family": "dipole layers between amorphous silica and largely crystalline hafnia", "design": {"dopant": "Ce", "codopant": "Ta", "share": 75}, "added_cations_1e14_per_cm2": {"Ce": 1.81, "Ta": 5.44}, "method": "Learned potentials made this structure. NEP89 quenched the two films, and PET-MAD relaxed them, and then, with every mass set to 25 u, melted the middle of the stack at 5000 K, held it at 3200 K for 4.5 ps, cooled it to 1400 K in 9 ps and then to 100 K, and relaxed it. r²SCAN at 500 eV (PAW, Γ point, dipole correction) then relaxed it for up to 12 steps, towards 0.12 eV/Å. Atoms tagged 0 stayed where the potentials put them, and those tagged 2 moved as one body. The undoped stacks' and crystalline oxides' values were calculated beforehand in the DFT code, with the same PAW files. A threshold shift is the vacuum step of a blank, which is the same stack with a layer of HfO₂, less this stack's.", "check_against_measurements": "This method missed its check: for six elements, differences between mean shifts were 0.32 V off, where 0.25 was allowed and predicting no change gives 0.44. That supports a large change's direction, and not its size. The other quantities are unchecked. No measured shift was compared for Ce.", "limits": "There is no silicon channel, gate metal or fixed charge, and the layer was put at the interface by hand. The potentials have no explicit long-range electrostatics. PET-MAD's energies favour large dipoles more than r²SCAN's do, so it probably exaggerates differences between layers. The slab's free faces can set its gap. The melt's height is fixed by an assumed volume for each oxide, which the added thickness mostly repeats.", "note": "This is one small glass. Its step scatters from glass to glass by 0.6 to 1.2 V, depending on the layer, so only the mean of many is a prediction. A state's shares are as the DFT code divides it among the atoms, and another division would give other shares.", "zero_of_the_shifts": "The blank only adds HfO₂ to HfO₂, which should shift nothing, yet its vacuum step lies 0.26 ± 0.05 V from that of the stack with no layer, for an unknown cause. So the zero of these shifts is unsure by about that much, and those from the blank were mostly more negative than the measured ones.", "threshold_shift_of_all_cells_V": {"mean": -0.377, "standard_error": 0.063, "cells": 125, "mean_from_the_stack_with_no_layer": -0.113}, "r2SCAN": {"vacuum_step_hafnia_less_silica_eV": -1.175, "slab_gap_eV": 1.719, "highest_filled_state_shares": {"O": 0.94, "Si": 0.0, "Hf": 0.05, "Ta": 0.0, "Ce": 0.01}, "lowest_empty_state_shares": {"O": 0.05, "Si": 0.0, "Hf": 0.0, "Ta": 0.0, "Ce": 0.94}, "threshold_shift_V": -0.418, "largest_force_left_eV_per_angstrom": 0.116, "dopants": {"Ce": {"effective_coordination_number": 5.46, "oxygen_bond_angstrom": 2.271, "share_of_its_oxygens_on_Si": 0.0, "share_of_its_oxygens_on_Hf": 0.85}, "Ta": {"effective_coordination_number": 5.26, "oxygen_bond_angstrom": 1.951, "share_of_its_oxygens_on_Si": 0.41, "share_of_its_oxygens_on_Hf": 0.48}}, "Si_O_Si_bridges": 39, "oxygens_on_one_Si": 18, "O_O_bonds": 0}, "structure_from_the_learned_potentials": {"cell_angstrom": [10.5, 10.5, 30.0], "elements": "O O O Si O O Si O O Si Si Si O O Si Si O Si O Si O Si Si Si O O Si O Si O O O Si Si O O Si O O Si O O Si O O O O O O O O O O Si O Si Si O O Si O O O O O O O O Si O O O O O O O Hf Hf Hf Hf Hf Hf O Hf O Hf O O O O Hf O Hf O O O Hf O O Hf O O O O O O Hf Hf O O O O Hf Hf O O O O O O O O O O Hf O O O O O Hf Hf Hf Hf O Hf O Hf O O O O O Hf Ta Ta O O O O O O O O O Ce O Ce Ta O O O Ta O Ta O O Ta O O O", "tags": "100100001000001110111101111100100010100001000010111100110001100001110101211222212111111212221122221122111111212121212111212221212211222212121221111111111111111111111111111", "positions_angstrom": [[0.34, 0.838, 12.368], [1.394, 6.51, 7.662], [8.62, 4.161, 5.405], [0.372, 6.676, 11.276], [8.257, 10.079, 8.945], [5.277, 7.773, 5.877], [3.845, 8.242, 6.445], [9.301, 0.424, 6.843], [5.233, 8.23, 10.384], [4.896, 7.31, 9.155], [1.675, 0.043, 9.031], [8.517, 4.153, 8.533], [9.757, 8.275, 7.576], [2.667, 0.768, 7.994], [7.504, 0.712, 9.99], [6.42, 5.602, 19.808], [2.375, 2.338, 11.99], [6.628, 7.547, 6.731], [4.122, 6.027, 9.808], [1.878, 0.805, 11.992], [4.252, 2.37, 10.284], [6.16, 9.003, 11.42], [4.367, 3.67, 6.448], [4.465, 7.776, 13.444], [7.625, 8.283, 11.662], [9.154, 3.299, 12.279], [8.514, 4.665, 11.692], [2.67, 0.003, 13.146], [2.022, 5.938, 6.28], [6.277, 7.185, 8.298], [6.298, 10.438, 10.763], [3.202, 4.806, 6.313], [3.911, 0.792, 6.983], [8.727, 9.536, 7.494], [6.702, 2.086, 9.513], [3.847, 7.892, 8.049], [1.154, 4.843, 17.306], [3.892, 2.138, 6.025], [4.679, 3.568, 8.037], [0.535, 7.675, 8.383], [0.061, 2.708, 6.574], [7.268, 5.061, 12.64], [7.195, 4.681, 6.075], [7.486, 8.92, 6.663], [1.434, 8.998, 8.627], [0.747, 5.16, 5.563], [7.532, 1.661, 14.059], [3.81, 9.864, 6.202], [10.478, 7.11, 9.78], [8.499, 1.019, 11.217], [1.014, 3.703, 16.224], [3.913, 4.43, 11.889], [7.202, 4.192, 7.613], [10.064, 4.243, 6.225], [9.638, 5.838, 11.92], [3.393, 5.806, 11.254], [5.148, 2.332, 8.966], [7.341, 6.294, 6.014], [0.371, 0.977, 8.829], [3.906, 2.816, 11.807], [2.16, 0.091, 10.56], [2.702, 7.331, 5.69], [9.688, 4.899, 7.676], [8.979, 2.593, 8.65], [5.714, 4.137, 5.597], [1.763, 5.869, 11.193], [4.829, 2.169, 12.949], [8.274, 4.667, 10.056], [9.943, 1.676, 7.698], [3.781, 6.99, 12.242], [5.21, 1.019, 7.979], [5.396, 8.984, 12.838], [9.986, 0.932, 24.595], [8.213, 2.412, 18.544], [10.085, 2.044, 20.388], [1.237, 3.326, 22.579], [2.989, 4.743, 23.06], [1.236, 2.08, 24.167], [8.242, 7.325, 24.17], [8.396, 7.098, 16.549], [6.488, 4.744, 23.06], [8.248, 3.15, 20.395], [7.344, 8.789, 16.539], [10.018, 0.633, 18.894], [0.806, 9.411, 18.644], [6.442, 1.004, 18.582], [6.448, 9.605, 20.994], [8.248, 8.574, 22.588], [8.192, 10.242, 19.068], [1.238, 5.853, 22.78], [9.989, 9.989, 23.073], [1.24, 8.575, 22.587], [1.47, 2.994, 20.365], [3.024, 7.218, 20.792], [9.992, 8.621, 24.549], [2.988, 8.623, 24.543], [8.238, 2.078, 24.165], [2.986, 3.375, 24.535], [6.488, 4.483, 21.017], [8.191, 8.727, 20.4], [9.987, 3.374, 24.54], [4.737, 0.605, 22.776], [9.854, 7.295, 20.891], [6.505, 6.421, 16.64], [6.586, 1.984, 20.533], [8.949, 9.956, 13.558], [4.677, 8.663, 20.298], [3.13, 5.921, 19.319], [4.74, 5.857, 22.772], [3.02, 1.952, 20.618], [6.485, 3.374, 24.531], [3.014, 4.491, 20.881], [2.986, 9.991, 23.069], [5.65, 1.72, 14.702], [2.993, 6.18, 24.588], [7.91, 5.095, 19.251], [8.24, 0.601, 22.781], [9.984, 4.582, 20.758], [10.42, 7.838, 16.294], [1.116, 6.982, 19.131], [2.987, 0.935, 24.591], [4.788, 10.441, 15.369], [1.236, 0.603, 22.782], [4.735, 3.331, 22.576], [6.487, 9.992, 23.068], [6.437, 7.155, 20.228], [6.489, 6.181, 24.587], [2.139, 6.152, 17.071], [8.244, 3.325, 22.579], [8.24, 5.854, 22.776], [6.751, 5.377, 14.576], [4.717, 3.028, 20.393], [4.736, 2.08, 24.161], [4.741, 7.327, 24.166], [9.988, 6.179, 24.592], [9.989, 4.74, 23.064], [10.111, 2.088, 14.702], [1.24, 7.326, 24.171], [10.042, 9.805, 20.874], [6.49, 8.623, 24.54], [2.956, 9.701, 20.843], [4.739, 8.579, 22.584], [6.485, 0.934, 24.589], [1.292, 8.536, 20.56], [1.376, 8.071, 17.33], [8.959, 8.264, 12.997], [4.891, 2.209, 18.647], [2.885, 8.97, 16.734], [3.35, 8.353, 14.422], [1.775, 4.314, 18.743], [1.077, 10.314, 15.652], [5.384, 6.844, 14.37], [9.655, 1.076, 16.938], [8.336, 7.224, 14.418], [5.366, 9.756, 18.618], [5.349, 8.365, 16.726], [6.666, 1.447, 16.611], [8.329, 2.763, 16.172], [9.181, 1.516, 12.962], [5.022, 5.009, 19.188], [2.779, 1.613, 15.512], [8.673, 7.482, 18.662], [0.959, 1.699, 16.211], [1.196, 1.725, 18.177], [9.715, 6.057, 19.498], [4.187, 7.498, 18.592], [6.036, 3.64, 15.177], [2.885, 10.182, 14.996], [0.233, 7.985, 12.268], [8.388, 4.95, 15.712], [10.155, 5.38, 17.706]]}, "structure_after_r2SCAN": {"cell_angstrom": [10.5, 10.5, 30.0], "elements": "O O O Si O O Si O O Si Si Si O O Si Si O Si O Si O Si Si Si O O Si O Si O O O Si Si O O Si O O Si O O Si O O O O O O O O O O Si O Si Si O O Si O O O O O O O O Si O O O O O O O Hf Hf Hf Hf Hf Hf O Hf O Hf O O O O Hf O Hf O O O Hf O O Hf O O O O O O Hf Hf O O O O Hf Hf O O O O O O O O O O Hf O O O O O Hf Hf Hf Hf O Hf O Hf O O O O O Hf Ta Ta O O O O O O O O O Ce O Ce Ta O O O Ta O Ta O O Ta O O O", "tags": "100100001000001110111101111100100010100001000010111100110001100001110101211222212111111212221122221122111111212121212111212221212211222212121221111111111111111111111111111", "positions_angstrom": [[0.394, 0.768, 12.244], [1.394, 6.51, 7.662], [8.62, 4.161, 5.405], [0.394, 6.695, 11.257], [8.257, 10.079, 8.945], [5.277, 7.773, 5.877], [3.845, 8.242, 6.445], [9.301, 0.424, 6.843], [5.23, 8.267, 10.358], [4.896, 7.31, 9.155], [1.675, 0.043, 9.031], [8.517, 4.153, 8.533], [9.757, 8.275, 7.576], [2.667, 0.768, 7.994], [7.51, 0.732, 9.964], [6.618, 5.86, 19.538], [2.398, 2.344, 11.991], [6.628, 7.547, 6.731], [4.144, 6.021, 9.802], [1.949, 0.794, 11.953], [4.238, 2.369, 10.267], [6.186, 9.016, 11.384], [4.367, 3.67, 6.448], [4.469, 7.794, 13.4], [7.658, 8.303, 11.59], [9.273, 3.341, 12.205], [8.557, 4.689, 11.665], [2.745, 0.024, 13.111], [2.022, 5.938, 6.28], [6.277, 7.185, 8.298], [6.321, 10.472, 10.774], [3.202, 4.806, 6.313], [3.911, 0.792, 6.983], [8.727, 9.536, 7.494], [6.701, 2.105, 9.505], [3.847, 7.892, 8.049], [1.259, 5.177, 17.024], [3.892, 2.138, 6.025], [4.679, 3.568, 8.037], [0.535, 7.675, 8.383], [0.061, 2.708, 6.574], [7.295, 5.045, 12.599], [7.195, 4.681, 6.075], [7.486, 8.92, 6.663], [1.434, 8.998, 8.627], [0.747, 5.16, 5.563], [7.676, 1.808, 13.975], [3.81, 9.864, 6.202], [10.472, 7.103, 9.766], [8.531, 1.065, 11.161], [1.119, 3.897, 16.073], [3.917, 4.441, 11.876], [7.202, 4.192, 7.613], [10.064, 4.243, 6.225], [9.656, 5.881, 11.907], [3.396, 5.808, 11.235], [5.148, 2.332, 8.966], [7.341, 6.294, 6.014], [0.371, 0.977, 8.829], [3.922, 2.834, 11.784], [2.244, 0.086, 10.528], [2.702, 7.331, 5.69], [9.688, 4.899, 7.676], [8.979, 2.593, 8.65], [5.714, 4.137, 5.597], [1.772, 5.872, 11.167], [4.903, 2.21, 12.885], [8.285, 4.686, 10.044], [9.943, 1.676, 7.698], [3.783, 7.002, 12.21], [5.21, 1.019, 7.979], [5.436, 8.978, 12.809], [10.164, 1.241, 24.351], [8.448, 2.583, 18.373], [10.231, 2.347, 20.276], [1.415, 3.634, 22.335], [3.168, 5.051, 22.816], [1.415, 2.388, 23.923], [8.421, 7.633, 23.926], [8.636, 7.137, 16.387], [6.667, 5.052, 22.816], [8.418, 3.45, 20.191], [7.566, 8.86, 16.399], [10.126, 0.926, 18.801], [0.936, 9.746, 18.444], [6.587, 1.208, 18.472], [6.621, 9.89, 20.752], [8.426, 8.882, 22.344], [8.345, 10.459, 18.864], [1.417, 6.162, 22.536], [10.168, 10.297, 22.829], [1.418, 8.883, 22.343], [1.614, 3.291, 20.107], [3.146, 7.503, 20.512], [10.171, 8.93, 24.306], [3.166, 8.931, 24.299], [8.416, 2.386, 23.921], [3.165, 3.684, 24.291], [6.675, 4.782, 20.78], [8.352, 8.955, 20.182], [10.166, 3.682, 24.296], [4.916, 0.913, 22.532], [10.085, 7.576, 20.678], [6.722, 6.485, 16.51], [6.754, 2.28, 20.336], [8.961, 10.024, 13.487], [4.858, 8.923, 20.078], [3.282, 6.209, 19.045], [4.918, 6.166, 22.528], [3.178, 2.277, 20.4], [6.664, 3.683, 24.287], [3.178, 4.801, 20.602], [3.164, 10.3, 22.825], [5.799, 1.846, 14.607], [3.171, 6.489, 24.344], [8.12, 5.34, 19.008], [8.418, 0.909, 22.537], [10.166, 4.88, 20.531], [10.501, 8.047, 15.984], [1.268, 7.34, 18.812], [3.166, 1.243, 24.347], [4.961, 10.55, 15.219], [1.414, 0.911, 22.538], [4.914, 3.639, 22.333], [6.666, 10.3, 22.825], [6.66, 7.408, 20.005], [6.668, 6.489, 24.344], [2.232, 6.467, 16.756], [8.422, 3.634, 22.335], [8.419, 6.162, 22.532], [6.811, 5.461, 14.522], [4.878, 3.331, 20.158], [4.915, 2.389, 23.917], [4.919, 7.635, 23.923], [10.167, 6.487, 24.349], [10.168, 5.049, 22.821], [10.311, 2.134, 14.565], [1.418, 7.634, 23.927], [10.206, 10.104, 20.644], [6.669, 8.931, 24.296], [3.145, 9.989, 20.598], [4.917, 8.888, 22.34], [6.664, 1.242, 24.345], [1.479, 8.84, 20.308], [1.439, 8.517, 17.015], [9.004, 8.332, 12.909], [5.056, 2.445, 18.442], [3.213, 9.1, 16.679], [3.357, 8.413, 14.352], [1.812, 4.693, 18.514], [1.327, 10.319, 15.836], [5.388, 6.876, 14.339], [9.876, 1.208, 16.796], [8.36, 7.254, 14.284], [5.519, 9.985, 18.414], [5.591, 8.467, 16.584], [6.839, 1.552, 16.488], [8.497, 2.866, 16.034], [9.293, 1.55, 12.855], [5.203, 5.249, 18.957], [2.866, 1.718, 15.348], [8.857, 7.715, 18.48], [1.119, 1.912, 16.118], [1.319, 2.065, 18.09], [9.974, 6.352, 19.273], [4.518, 7.67, 18.422], [6.09, 3.742, 15.132], [3.088, 10.262, 14.956], [0.281, 8.028, 12.214], [8.54, 4.968, 15.513], [10.242, 5.72, 17.384]]}, "run_times": ["melt and quench of 2 cells with the learned potential PET-MAD, 64 runs (171 atoms): 2,213 to 5,624 s each on 4 vCPUs (AMD EPYC, Intel Xeon).", "r²SCAN relaxation, 128 runs (171 atoms): 453 to 12,162 s each on 16 vCPUs (AMD EPYC, Intel Xeon).", "HSE06 single point, 4 runs (171 atoms): 829 to 1,451 s each on 16 vCPUs (Intel Xeon)."]}